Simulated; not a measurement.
{"material": "amorphous Hf₅₅Y₄₅ oxide", "family": "amorphous high-κ oxides", "design": {"base": "Hf", "second": "Y", "second_percent": 45, "third": null, "third_percent": 0, "fourth": null, "fourth_percent": 0, "nitrogen": 0}, "nominal_atomic_percent": {"Hf": 19.82, "O": 63.96, "Y": 16.22}, "method": "One cell of this glass, which learned potentials quenched from the melt and DFT then relaxed. One cell's values scatter about the glass's. Springs kept the hot anions from pairing. So fast a quench leaves more disorder than a real glass has, and the composition may really crystallise or unmix. VASP then calculated the cells in r²SCAN+rVV10 at one k-point, without spin. A cell counts as relaxed if no force is over 0.15 eV/Å. A learned potential proposes how the ions follow a strain or a field, and directions in which it slides are pinned. That can leave one cell's modulus a fifth too high. The moduli are Voigt's averages, an upper bound. Neighbours are counted within 1.32 times the cation's usual distance to its three nearest anions, and their means are over the cations. The mean bond length averages each kind of bond's median. The formation energy is from the elements' crystals and molecules, whose runs had their own cutoff and k-meshes, with no correction. The electrons' responses are plain r²SCAN's. The spectrum is of independent electrons on a finer mesh, with the empty bands raised by HSE06's shift. Tauc's line is fitted where α is 30,000 to 200,000 per cm, and no gap is given where it ends well below the cells' lowest transitions. The index is at 633 nm, from ε∞ in a finite field, with that spectrum's dispersion.", "check_against_measurements": {"summary": "Against measurements on dense films and bulk glasses of oxides and oxynitrides, this method's mean error, and its root-mean-square error in a change, were: density 1% low and 5% (45 cases); Young's modulus 18% low and 21% (29 cases); index 1% high and 3% (34 cases); dielectric constant κ 3% low and 37% (76 cases); Tauc gap 13% low and 23% (31 cases, and 1 with no value). Over amorphous materials of all sorts, they were 1% high and 2% for 50 bond lengths, and 1% high and 13% for 53 coordination numbers. No formation energy or thermal conductivity was compared.", "properties": {"density": {"bar": "met", "least_change_taken_as_resolved": "12%"}, "Young's modulus": {"bar": "missed, with an error in a change of 21% (23% among films), against a bar of 11% and 64% for predicting no change", "least_change_taken_as_resolved": "26%"}, "refractive index": {"bar": "missed, with an error in a change of 4.1% among films, against a bar of 3.5% and 19% for predicting no change", "least_change_taken_as_resolved": "7%"}, "dielectric constant κ": {"bar": "missed, with an error in a change of 37% (45% among films), against a bar of 15% and 90% for predicting no change", "least_change_taken_as_resolved": "57%"}, "Tauc gap": {"bar": "missed, with an error in a change of 23%, against a bar of 9% and 39% for predicting no change", "least_change_taken_as_resolved": "26%"}, "mean bond length": {"bar": "missed, with an error in a change of 2.7% among films, against a bar of 2% and 22% for predicting no change", "least_change_taken_as_resolved": "4%"}, "mean coordination number": {"bar": "missed, with an error in a change of 13% (15% among films), against a bar of 10% and 69% for predicting no change", "least_change_taken_as_resolved": "17%"}}}, "atoms_in_the_cell": {"Hf": 20, "O": 64, "Y": 16}, "density_g_per_cm3": 7.674, "youngs_modulus_gpa": 128.969, "mean_coordination": 6.5, "mean_bond_length_angstrom": 2.204, "formation_energy_ev_per_atom": -3.791, "static_dielectric_constant": 21.403, "refractive_index": 2.056, "tauc_gap_ev": 5.388, "bulk_modulus_gpa": 109.011, "shear_modulus_gpa": 49.496, "electronic_dielectric_constant": 4.105, "hse06_gap_between_levels_at_gamma_ev": 5.222, "failures": [], "structure_from_the_learned_potential": {"cubic_cell_side_angstrom": 10.997, "positions_angstrom": {"Hf": [[1.967, 5.153, 1.427], [0.529, 10.074, 1.523], [5.441, 4.777, 7.706], [0.784, 10.617, 4.826], [6.981, 5.448, 2.537], [1.305, 7.647, 3.745], [1.806, 4.58, 8.776], [10.23, 4.498, 4.086], [4.904, 6.484, 10.397], [1.309, 10.627, 7.923], [6.169, 10.186, 5.002], [6.865, 6.953, 5.693], [7.317, 2.522, 10.204], [0.177, 1.866, 9.909], [6.133, 2.549, 1.972], [0.319, 7.526, 9.793], [5.994, 10.423, 1.003], [9.377, 7.905, 2.936], [8.16, 7.559, 8.956], [3.194, 9.728, 10.368]], "O": [[2.785, 3.412, 1.728], [0.334, 8.734, 8.08], [1.469, 3.964, 4.396], [6.425, 6.491, 8.962], [8.049, 10.858, 5.127], [10.828, 8.824, 4.788], [8.643, 6.992, 7.089], [10.627, 6.523, 4.043], [2.397, 4.14, 6.965], [7.541, 3.97, 1.112], [4.807, 1.067, 1.77], [6.587, 10.072, 2.888], [10.919, 0.277, 3.099], [3.339, 6.392, 0.65], [4.208, 9.364, 1.325], [1.911, 0.418, 9.819], [10.576, 0.623, 0.451], [7.476, 0.861, 9.13], [9.353, 9.622, 1.827], [3.949, 5.077, 9.165], [2.654, 6.243, 3.106], [1.865, 9.495, 3.196], [10.333, 2.521, 4.23], [2.131, 0.49, 1.48], [8.088, 9.474, 8.28], [5.938, 6.576, 1.151], [0.103, 3.394, 8.343], [5.599, 4.01, 3.173], [1.382, 8.917, 10.849], [4.696, 6.259, 6.491], [7.071, 5.051, 6.441], [8.701, 6.42, 1.827], [2.213, 9.977, 6.066], [4.739, 0.076, 10.299], [5.049, 0.793, 4.504], [10.392, 0.412, 8.791], [0.969, 6.295, 8.265], [3.165, 9.684, 8.325], [4.493, 8.261, 9.765], [7.446, 0.959, 0.87], [5.644, 0.187, 6.86], [7.435, 2.073, 3.364], [0.775, 5.72, 10.823], [6.959, 9.314, 10.666], [8.519, 2.55, 6.649], [10.86, 0.451, 6.333], [9.588, 8.35, 10.27], [8.234, 4.736, 4.007], [4.406, 9.001, 4.361], [2.213, 1.187, 4.46], [4.946, 3.367, 6.303], [9.374, 2.945, 10.287], [10.395, 4.827, 6.093], [6.929, 3.807, 8.757], [2.051, 7.034, 5.588], [9.371, 5.953, 9.474], [5.466, 2.833, 10.97], [6.008, 8.613, 6.497], [1.768, 3.156, 10.299], [0.275, 7.946, 2.004], [0.065, 4.326, 2.074], [5.851, 6.498, 3.939], [2.065, 1.448, 7.395], [8.023, 7.936, 4.397]], "Y": [[5.94, 10.029, 8.651], [10.828, 7.135, 6.462], [3.901, 1.395, 6.26], [1.132, 2.277, 2.844], [8.739, 0.455, 7.153], [8.883, 10.451, 10.41], [8.668, 0.411, 3.066], [0.641, 2.752, 6.235], [6.99, 3.148, 5.174], [3.618, 10.848, 3.137], [4.482, 7.536, 2.552], [9.611, 4.904, 0.418], [3.196, 5.048, 5.144], [3.668, 8.341, 6.482], [3.428, 1.888, 0.099], [8.968, 4.414, 7.758]]}}, "structure_relaxed_by_dft": {"cubic_cell_side_angstrom": 10.919, "positions_angstrom": {"Hf": [[2.007, 4.976, 1.284], [0.555, 9.946, 1.49], [5.345, 4.651, 7.688], [0.793, 10.475, 4.773], [6.904, 5.415, 2.589], [1.248, 7.457, 3.632], [1.752, 4.61, 8.751], [10.133, 4.455, 4.06], [4.803, 6.478, 10.282], [1.302, 10.677, 7.836], [6.342, 9.981, 4.877], [6.736, 6.865, 5.77], [7.279, 2.53, 10.229], [0.163, 1.93, 9.91], [5.924, 2.587, 2.037], [0.346, 7.524, 9.735], [5.985, 10.294, 0.936], [9.215, 8.01, 3.045], [8.037, 7.585, 8.996], [3.227, 9.693, 10.176]], "O": [[2.917, 3.297, 1.809], [0.52, 8.749, 8.052], [1.362, 3.846, 4.428], [6.329, 6.443, 8.88], [8.197, 10.764, 4.854], [10.669, 8.741, 4.68], [8.535, 6.919, 7.104], [10.433, 6.479, 4.022], [2.348, 4.234, 6.936], [7.447, 3.905, 1.208], [4.8, 0.963, 1.762], [6.355, 9.73, 2.789], [0.049, 0.252, 3.056], [3.271, 6.38, 0.633], [4.171, 9.209, 1.122], [1.905, 0.459, 9.732], [10.486, 0.682, 0.508], [7.476, 0.898, 9.104], [9.251, 9.644, 1.848], [3.9, 4.986, 9.177], [2.597, 6.065, 3.03], [1.865, 9.306, 3.145], [10.083, 2.458, 3.9], [2.161, 0.427, 1.441], [8.129, 9.437, 8.169], [5.859, 6.474, 1.121], [0.102, 3.421, 8.364], [5.422, 4.008, 3.292], [1.44, 8.885, 10.77], [4.672, 6.167, 6.447], [6.977, 4.943, 6.434], [8.564, 6.457, 1.943], [2.182, 9.877, 6.053], [4.787, 0.091, 10.221], [5.03, 0.579, 4.525], [10.335, 0.508, 8.724], [0.89, 6.287, 8.176], [3.526, 10.13, 8.053], [4.118, 8.089, 9.358], [7.423, 0.908, 0.858], [6.211, 0.361, 6.688], [7.19, 1.991, 3.384], [0.777, 5.693, 10.675], [6.879, 9.111, 10.438], [8.629, 2.582, 6.585], [10.832, 0.468, 6.275], [9.565, 8.379, 10.204], [8.133, 4.651, 4.034], [4.327, 8.809, 4.377], [2.254, 1.086, 4.425], [4.865, 3.192, 6.362], [9.318, 2.997, 10.33], [10.303, 4.811, 6.058], [6.87, 3.754, 8.729], [1.986, 6.952, 5.496], [9.233, 5.976, 9.506], [5.398, 2.828, 0.002], [5.924, 8.6, 6.516], [1.74, 3.244, 10.409], [0.157, 7.88, 1.947], [0.147, 4.376, 2.063], [5.81, 6.466, 3.951], [2.08, 1.569, 7.327], [7.813, 8.028, 4.509]], "Y": [[5.948, 10.088, 8.459], [10.718, 7.094, 6.389], [3.943, 1.12, 6.315], [1.194, 2.213, 2.84], [8.64, 0.457, 7.014], [8.844, 10.445, 10.308], [8.803, 0.727, 2.893], [0.584, 2.757, 6.258], [6.917, 3.006, 5.239], [3.637, 10.65, 3.123], [4.433, 7.474, 2.532], [9.527, 4.977, 0.503], [3.185, 4.928, 5.053], [3.616, 8.241, 6.479], [3.416, 1.837, 0.114], [8.864, 4.469, 7.746]]}}, "run_times": ["melt and quench on the learned potential PET-MAD-S 1.6 (with VASP's single points, to correct its pressure), 6 runs (97 to 100 atoms): 3,590 to 10,285 s each on 4 vCPUs (AMD EPYC, Intel Xeon).", "r²SCAN+rVV10 relaxation in VASP, 6 runs (97 to 100 atoms): 322 to 1,553 s each on 16 vCPUs (AMD EPYC).", "r²SCAN response to a field in VASP, 4 runs (97 to 100 atoms): 1,778 to 2,303 s each on 16 vCPUs (AMD EPYC).", "r²SCAN+rVV10 force constants in VASP, 4 runs (97 to 100 atoms): 570 to 921 s each on 16 vCPUs (AMD EPYC, Intel Xeon).", "r²SCAN+rVV10 elastic constants in VASP, 6 runs (97 to 100 atoms): 1,120 to 1,999 s each on 16 vCPUs (AMD EPYC, Intel Xeon).", "HSE06 levels in VASP, 4 runs (97 to 100 atoms): 174 to 496 s each on 16 vCPUs (AMD EPYC, Intel Xeon).", "r²SCAN optical spectrum in VASP, 4 runs (97 to 100 atoms): 530 to 1,240 s each on 16 vCPUs (AMD EPYC, Intel Xeon)."]}